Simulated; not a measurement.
{"formula": "RbCdSnCl5", "space_group": "C2/c", "property": "Bader charges", "method": {"name": "r²SCAN+rVV10, with Bader's analysis of the density", "program": "our DFT code", "known_error": "In our tests on over 100 crystals, our DFT code's and VASP's mean charges of an element differed by 0.01 e in the median, and by about 0.3 e at most, in perchlorates, where our DFT code's match a calculation with all the electrons."}, "notes": ["A Bader charge is not an oxidation state: in a salt it's usually smaller, and in an alloy it also counts how the atoms share the space.", "Our own script averages the atoms' charges, and gives any maximum of the density on a bond between two like atoms of a non-metal or metalloid to those atoms.", "The values leave out spin–orbit coupling.", "The remaining notes are on the crystal's structure and ground state.", "The gap of a halide in r²SCAN+rVV10 is typically 25 to 35% too narrow, by our tests."], "values": {"mean_charges_e": {"Rb": 0.88, "Cd": 1.17, "Sn": 1.36, "Cl": -0.68}, "mean_basin_volumes_Å3": {"Rb": 29.2, "Cd": 20.4, "Sn": 22.6, "Cl": 35.6}}, "structure": {"cell": {"a": 9.027, "b": 12.473, "c": 9.824, "beta": 112.43}, "sites": [["Rb", "4e", 0, 0.3513, 0.25], ["Cd", "4e", 0, 0.683, 0.25], ["Sn", "4a", 0, 0, 0], ["Cl", "4e", 0, 0.0948, 0.25], ["Cl", "8f", 0.1238, 0.2083, 0.6122], ["Cl", "8f", 0.1775, 0.4339, 0.9529]], "relaxed_in": "r²SCAN+rVV10", "starting_structure": "a calculated one from the Alexandria database"}, "ground_state": {"method": "r²SCAN+rVV10", "program": "our DFT code", "energy_above_hull_meV_per_atom": 90, "magnetic_order": "none"}, "notes_on_the_results": {"notes": ["The basins leave out 2% of the cell, where the density is under 0.001 electrons per bohr³."]}, "run_times": {"this_property": ["Our DFT code, r²SCAN+rVV10 single point with Bader charges (16 atoms, 84 k-points): 21 s on 16 vCPUs (Intel Xeon)."]}}